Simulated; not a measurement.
{"formula": "Zr4TiZn", "space_group": "P4/mmm", "property": "magnetic ground state among collinear orders", "method": {"name": "r²SCAN", "program": "dft", "known_error": "On metals with no moment on V to Ni or in an f shell in our tests, it told rightly whether a magnet has a net moment or is an antiferromagnet in 4 of 7, gave moments to 7 of 18 that have no magnetic order, and made weak magnets' moments several times too large. Its competing phases and elements may have used any of our builds. Put on one zero, their energies agreed within 0.13 meV per atom in nine of ten, but about one magnetic run in fifty ended in another state."}, "notes": ["The moments are spins alone, and a site's is that within a sphere whose radius is about 0.4 of its atom's shortest bond.", "A label such as Zr1 counts that element's sites, in the structure's order.", "r²SCAN can give a metal moments that are too large, or that the real one lacks, and can choose the wrong order."], "caution": "Some of these results are doubtful; see the notes after them.", "structure": {"cell": {"a": 3.334, "c": 11.307}, "sites": [["Zr", "2g", 0, 0, 0.3484], ["Zr", "2h", 0.5, 0.5, 0.1626], ["Ti", "1a", 0, 0, 0], ["Zn", "1d", 0.5, 0.5, 0.5]], "relaxed_in": "r²SCAN", "starting_structure": "a calculated one from the Alexandria database"}, "values": {"magnetic_order": "antiferromagnetic", "kind_of_order_is_decided_in_this_method": true, "net_moment_μB_per_formula_unit": 0.0, "site_moments_μB": {"Zr1": [0.05, -0.05], "Ti": [1.43, -1.43]}, "list_of_orders": [{"order": "the ground state's order (spins opposed in all of the Ti–Ti pairs at 3.33 Å and none at 11.31 Å)", "energy_meV_per_magnetic_atom": -166}, {"order": "spins opposed in all of the Ti–Ti pairs at 3.33 Å and all at 11.31 Å", "energy_meV_per_magnetic_atom": -165}, {"order": "parallel spins (1.1 μB on Ti)", "energy_meV_per_magnetic_atom": 0}, {"order": "spins opposed in none of the Ti–Ti pairs at 3.33 Å and all at 11.31 Å", "energy_meV_per_magnetic_atom": 0.8}]}, "ground_state": {"method": "r²SCAN", "program": "dft", "energy_above_hull_meV_per_atom": 44}, "notes_on_the_results": {"notes": ["By their coarse meshes of k-points, the list's energies can be several meV off.", "The crystal's relaxation moved far from the starting structure.", "Spins are opposed in all of the Ti–Ti pairs at 3.33 Å and in none at 4.71 Å. The spins form alternating (110) layers, 2.4 Å apart.", "This is the lowest state found from 25 collinear starts. The list's distances and energies, per Ti, are from rougher runs with fewer k-points, on one structure close to the final one. With the two compared states relaxed and with the full k-points, this state lies 136 meV per Ti below the state without moments."]}}